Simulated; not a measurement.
{"formula": "Ca2Pd3Ga4Si", "space_group": "P-4m2", "property": "plasma frequency and Fermi velocity", "method": {"name": "r²SCAN", "program": "Our DFT code and BoltzTraP2 26.3.1", "known_error": "In our tests on 28 metals, its plasma frequencies missed the measured ones by 13% in the median and were mostly too high, most of all in the magnets Fe and FeSn, at 1.7 and 2.6 times the measured."}, "notes": ["BoltzTraP2 interpolated the bands from 702 irreducible k-points. The sums over the Fermi surface are at 300 K, without spin–orbit coupling. The plasma frequency is Drude's, unscreened. All electrons are taken to have one mean free path λ, which isn't calculated. Correlations that make electrons heavier are left out."], "values": {"plasma_frequency_eV": 5.06, "rms_fermi_velocity_1e5_m_per_s": 6.77, "resistivity_times_mean_free_path_1e-16_ohm_m2": 13.3, "lowest_plasma_frequency_eV": 2.91, "highest_plasma_frequency_eV": 5.85, "resistivity_times_mean_free_path_along_best_axis_1e-16_ohm_m2": 9.92, "resistivity_times_mean_free_path_along_worst_axis_1e-16_ohm_m2": 41.3}, "structure": {"cell": {"a": 4.12, "c": 10.95}, "sites": [["Ca", "2g", 0, 0.5, 0.2484], ["Pd", "1a", 0, 0, 0], ["Pd", "2g", 0, 0.5, 0.6349], ["Ga", "1c", 0.5, 0.5, 0.5], ["Ga", "1d", 0, 0, 0.5], ["Ga", "2g", 0, 0.5, 0.8633], ["Si", "1b", 0.5, 0.5, 0]], "relaxed_in": "r²SCAN", "starting_structure": "a calculated one from the Alexandria database"}, "ground_state": {"method": "r²SCAN", "program": "our DFT code", "energy_above_hull_meV_per_atom": 73, "magnetic_order": "none"}, "repeats": [{"of": "a sum over the Fermi surface", "report": ["Fermi surface at 300 K, on the structure that our DFT code relaxed, by BoltzTraP2 on VASP's bands in r²SCAN without spin–orbit coupling.", "The plasma frequency is 5.85 eV in the ab plane and 2.90 along c, with a root mean square of 5.06. The root-mean-square velocity is 6.77 × 10⁵ m/s. On its own k-mesh and at 300 K, this sum has 0.40 states per eV and atom at the Fermi level.", "With one mean free path for all electrons, the resistivity times that path is 9.92 × 10⁻¹⁶ Ω m² in the ab plane and 41.3 along c, with a harmonic mean of 13.3.", "Each run chooses its own uniform k-mesh, which here has 8,464 points, so part of any difference from another run may be the mesh's."], "run_times": {"this_calculation": ["BoltzTraP2, band interpolation and Boltzmann transport, 4 runs (10 atoms, 7 bands): from 6 s (50 irreducible k-points) to 9 s (276 irreducible k-points) on 4 vCPUs (AMD EPYC), summing to 29 s."]}}], "notes_on_the_results": {"notes": ["The plasma frequency is 5.85 eV in the ab plane and 2.91 along c, with a root mean square of 5.06. On their own k-mesh, these sums have 0.40 states per eV and atom at the Fermi level.", "The resistivity times λ is 9.92 × 10⁻¹⁶ Ω m² in the ab plane and 41.3 along c, with a harmonic mean of 13.3."]}, "run_times": {"this_property": ["Our DFT code, r²SCAN single point with band energies (10 atoms, 256 k-points, bands at 50 k-points): 28 s on 4 vCPUs (AMD EPYC).", "Our DFT code, r²SCAN single point with band energies, 6 runs (10 atoms, 256 k-points): from 15 s (bands at 276 k-points) to 30 s (bands at 320 k-points) on 16 vCPUs (AMD EPYC), summing to 2.4 min.", "BoltzTraP2, band interpolation and Boltzmann transport, 4 runs (10 atoms, 7 bands): from 5 s (50 irreducible k-points) to 10 s (702 irreducible k-points) on 4 vCPUs (AMD EPYC), summing to 28 s.", "Together these used 42 vCPU-minutes."]}}